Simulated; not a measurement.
{"formula": "Ba2V3F12", "space_group": "P-1", "property": "Bader charges", "method": {"name": "r²SCAN+U (U = 1 eV on V), with Bader's analysis of the density", "program": "our DFT code", "known_error": "In our tests on over 100 crystals, our DFT code's and VASP's mean charges of an element differed by 0.01 e in the median, and by about 0.3 e at most, in perchlorates, where our DFT code's match a calculation with all the electrons."}, "notes": ["Sites are numbered by element in the order of the structure's list, and are given only where an element's atoms differ by 0.05 e or more.", "A Bader charge is not an oxidation state: in a salt it's usually smaller, and in an alloy it also counts how the atoms share the space.", "Our own script averages the atoms' charges, and gives any maximum of the density on a bond between two like atoms of a non-metal or metalloid to those atoms.", "The remaining notes are on the crystal's structure and ground state.", "In our tests on five chlorides and bromides, the gap in r²SCAN with a U was up to 1.5 eV too narrow. We have tested no fluoride, whose gap may be several eV too narrow.", "r²SCAN+U can choose the wrong magnetic order, or give one to a crystal that really has none."], "caution": "The crystal's structure or ground state is in some doubt; see the notes after the results.", "values": {"mean_charges_e": {"Ba": 1.77, "V": 1.96, "F": -0.79}, "charges_of_unlike_sites_e": {"V1": 2.11, "V2": 1.88}, "mean_basin_volumes_Å3": {"Ba": 23.7, "V": 8.3, "F": 13.5}}, "structure": {"cell": {"a": 5.351, "b": 6.964, "c": 7.545, "alpha": 63.71, "beta": 69.87, "gamma": 73.81}, "sites": [["Ba", "2i", 0.2088, 0.2938, 0.2597], ["V", "1a", 0, 0, 0], ["V", "2i", 0.441, 0.7218, 0.3348], ["F", "2i", 0.0252, 0.7162, 0.012], ["F", "2i", 0.0943, 0.8849, 0.2576], ["F", "2i", 0.2502, 0.4643, 0.5417], ["F", "2i", 0.3051, 0.8495, 0.5419], ["F", "2i", 0.3869, 0.0118, 0.8483], ["F", "2i", 0.4774, 0.4125, 0.862]], "relaxed_in": "r²SCAN+U (U = 1 eV on V)", "starting_structure": "a guess, made by putting other elements into another crystal's structure, and relaxing or resizing it with learned potentials"}, "ground_state": {"method": "r²SCAN+U", "program": "our DFT code", "energy_above_hull_meV_per_atom": 10, "magnetic_order": "ferromagnetic", "kind_of_order_is_decided_in_this_method": false}, "notes_on_the_results": {"notes": ["The remaining notes are on the crystal's structure and ground state.", "The magnetic order is undecided, since the lowest states are too close to rank with confidence."]}, "run_times": {"this_property": ["Our DFT code, r²SCAN+U single point with Bader charges (17 atoms, 210 k-points, spin-polarised): 73 s on 16 vCPUs (AMD EPYC)."]}}